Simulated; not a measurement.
{"formula": "LaFeGe2", "space_group": "P-1", "property": "Bader charges", "method": {"name": "r²SCAN, with Bader's analysis of the density", "program": "our DFT code", "known_error": "In our tests on over 100 crystals, our DFT code's and VASP's mean charges of an element differed by 0.01 e in the median, and by about 0.3 e at most, in perchlorates, where our DFT code's match a calculation with all the electrons."}, "notes": ["Sites are numbered by element in the order of the structure's list, and are given only where an element's atoms differ by 0.05 e or more.", "A Bader charge is not an oxidation state: in a salt it's usually smaller, and in an alloy it also counts how the atoms share the space.", "Our own script averages the atoms' charges, and gives any maximum of the density on a bond between two like atoms of a non-metal or metalloid to those atoms.", "Electrons between the atoms, as in an electride, count as an atom's unless the density has a maximum there.", "The remaining notes are on the crystal's structure and ground state.", "r²SCAN puts the magnetic metals Cr, Fe and Co too low in energy beside many of their compounds, so one that has been made can seem unstable, most of all where that element is among its competing phases.", "r²SCAN can give a metal moments that are too large, or that the real one lacks, and can choose the wrong order."], "caution": "The crystal's structure or ground state is in some doubt; see the notes after the results.", "values": {"mean_charges_e": {"La": 1.5, "Fe": 0.02, "Ge": -0.76}, "charges_of_unlike_sites_e": {"Ge1": -0.89, "Ge2": -0.63}, "mean_basin_volumes_Å3": {"La": 22.3, "Fe": 14.2, "Ge": 22.2}}, "structure": {"cell": {"a": 4.325, "b": 4.47, "c": 8.644, "alpha": 104.26, "beta": 90.07, "gamma": 90.22}, "sites": [["La", "2i", 0.2481, 0.1146, 0.2102], ["Fe", "2i", 0.223, 0.361, 0.6245], ["Ge", "2i", 0.2462, 0.4506, 0.9091], ["Ge", "2i", 0.27, 0.786, 0.5003]], "relaxed_in": "r²SCAN", "starting_structure": "a guess, made by putting other elements into another crystal's structure, and relaxing or resizing it with learned potentials"}, "ground_state": {"method": "r²SCAN", "program": "our DFT code", "energy_above_hull_meV_per_atom": 45, "magnetic_order": "antiferromagnetic"}, "notes_on_the_results": {"notes": ["The remaining notes are on the crystal's structure and ground state.", "The crystal's relaxation began in space group Cmcm with 8 atoms in the primitive cell, and didn't keep that symmetry.", "Against the structure on which the magnetic orders were first compared, the lowest one's relaxation strains the crystal by up to 2.1% and shifts atoms by up to 0.25 Å."]}, "run_times": {"this_property": ["Our DFT code, r²SCAN single point with Bader charges (16 atoms, 280 k-points, spin-polarised): 72 s on 16 vCPUs (AMD EPYC)."]}}